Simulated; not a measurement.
{"formula": "CuZrF6", "space_group": "I4/mmm", "property": "a calculation that gave no result", "of": {"calculation": "magnetocrystalline anisotropy", "settings": {"functional": "r2SCAN", "self-consistent": false}}, "method": {"name": "magnetocrystalline anisotropy, for the crystal as relaxed in r²SCAN+U (U = 3 eV on Cu)", "program": "dft"}, "notes": ["The remaining notes are on the crystal's structure and ground state.", "In our tests on five chlorides and bromides, the gap in r²SCAN with a U was up to 1.5 eV too narrow. We have tested no fluoride, whose gap may be several eV too narrow.", "r²SCAN+U can choose the wrong magnetic order, or give one to a crystal that really has none.", "With a U, an order of the d orbitals can distort a crystal far more than it really does."], "structure": {"cell": {"a": 5.752, "c": 7.857}, "sites": [["Cu", "2a", 0, 0, 0], ["Zr", "2b", 0, 0, 0.5], ["F", "4e", 0, 0, 0.2412], ["F", "8h", 0.254, 0.254, 0]], "relaxed_in": "r²SCAN+U (U = 3 eV on Cu)", "starting_structure": "a calculated one from the Materials Project"}, "ground_state": {"method": "r²SCAN+U", "program": "dft", "energy_above_hull_meV_per_atom": 43, "magnetic_order": "antiferromagnetic"}, "notes_on_the_results": {"notes": ["The anisotropy is not settled, since second variation couldn't be solved, and self-consistent runs alone aren't made for an order of so low a symmetry. The finest k-mesh has 32 points, with a smearing of 0.05 eV.", "The remaining notes are on the crystal's structure and ground state.", "The crystal's relaxation began in space group Fm-3m with 8 atoms in the primitive cell, and didn't keep that symmetry.", "Another structure of this formula, one from the Materials Project in space group P-1, lies 6 meV per atom below the crystal."]}, "run_times": {"this_calculation": ["r²SCAN single point with force-theorem magnetic anisotropy, stopped by an error (16 atoms, 32 k-points, spin-polarised): 23 s on 16 vCPUs (Intel Xeon).", "r²SCAN single point (16 atoms, 32 k-points, spin-polarised): 38 s on 4 vCPUs (Intel Xeon).", "pymatgen, Ewald sums of magnetic dipoles: 1 s on 4 vCPUs (AMD EPYC).", "Together these used 8.7 vCPU-minutes."]}}